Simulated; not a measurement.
{"formula": "SrCu2O4", "space_group": "I4_1/a", "property": "lattice thermal conductivity", "of": {"temperature_K": 600}, "method": {"name": "the phonons' Boltzmann equation with three-phonon, four-phonon and isotope scattering, and wave-like tunnelling between branches, on forces from r²SCAN", "program": "The DFT code, phono3py 4.13 and FourPhonon 1.3, with our own scripts for the force constants", "known_error": "In our test of r²SCAN near 300 K on 44 crystals that are bonded in three dimensions, it lay typically 13% above single crystals' measured values and 50% above polycrystals', and one in ten was off by a factor of 2."}, "notes": ["The crystal is taken as perfectly ordered, and any mixing of its elements on one kind of site, as in a solid solution, would usually lower the conductivity, and greatly if their masses differ widely.", "The conductivity is a mean over directions, for the perfect lattice as it is at 0 K, whether or not that survives to this temperature.", "The force constants were fitted to the forces in 100 randomly displaced supercells, with Born charges found by perturbation theory with r²SCAN.", "The strongest bonds set the cubic forces' share, which says little of a loosely held atom.", "The carriers' medians are weighted by the heat that each mode carries, and that of the free path needn't be the product of the other two. These medians follow whichever modes still carry the heat, so more scattering can raise them.", "Branches are counted from the lowest at each wavevector.", "The phonons' mesh has 490 wavevectors, and a listed mode's share of the heat is that of all its equivalent wavevectors together. The modes nearest Γ also stand for the longer waves that the mesh misses, so their shares, and those of the lowest frequencies, depend on the mesh.", "Tunnelling between branches is in the conductivity, and is left out of the shares of the heat and of the medians.", "The grains' walls are taken to scatter every phonon. The values by axis within one grain have the bulk crystal's tunnelling.", "Wavevectors q are in the reciprocal axes of the conventional cell.", "The remaining notes are on the crystal's structure and ground state.", "In our tests on oxides and fluorides of Cu or Ag that is beyond divalent, the gap in r²SCAN was typically 45 to 65% narrower than HSE06's, which may itself be too wide."], "structure": {"origin_choice": 2, "cell": {"a": 5.954, "c": 9.464}, "sites": [["Sr", "4a", 0, 0.25, 0.125], ["Cu", "8d", 0, 0, 0.5], ["O", "16f", 0.1426, 0.0103, 0.3283]], "relaxed_in": "r²SCAN", "starting_structure": "a calculated one, made by putting other elements into a structure from the Materials Project or the Crystallography Open Database and relaxing it with the learned potential PET-OMat"}, "values": {"conductivity_W_per_m_K": 6.9, "conductivity_by_axis_W_per_m_K": {"a": 6.6, "b": 6.6, "c": 7.3}, "isotopically_pure_conductivity_W_per_m_K": 6.9, "conductivity_in_100_nm_grains_W_per_m_K": 4.9, "conductivity_by_axis_within_one_100_nm_grain_W_per_m_K": {"a": 4.8, "b": 4.8, "c": 5.2}, "frequency_below_which_heat_is_carried_in_100_nm_grains_cm-1": {"50%": 77, "90%": 181}, "percent_of_heat_by_the_lowest_three_branches_in_100_nm_grains": 71, "lattice_thermal_diffusivity_mm2_per_s": 2.1, "isochoric_heat_capacity_MJ_per_m3_K": 3.21, "heat_carriers": {"median_free_path_nm": 31, "median_speed_km_per_s": 3.0, "median_lifetime_ps": 9.2, "percent_of_heat_capacity_that_carries_half_the_heat": 1.0}, "frequency_below_which_heat_is_carried_cm-1": {"50%": 66, "90%": 152}, "percent_of_heat_by_frequency_cm-1": {"0 to 25": 9, "25 to 50": 22, "50 to 75": 27, "75 to 100": 16, "100 to 125": 11, "125 to 150": 4, "150 to 175": 3, "175 to 200": 2, "200 to 225": 1, "over 225": 5}, "percent_of_heat_by_branch": {"1": 33, "2": 22, "3": 24, "4": 5, "5": 3, "6": 2, "7 to 42": 12}, "modes_that_carry_the_most_heat": [{"branch": 3, "at": "q = (1/7, 0, 1/5)", "equivalent_wavevectors": 8, "frequency_cm-1": 66, "speed_km_per_s": 6.4, "lifetime_ps": 12, "percent_of_heat": 4.9}, {"branch": 3, "at": "q = (1/7, 0, 0)", "equivalent_wavevectors": 4, "frequency_cm-1": 44, "speed_km_per_s": 5.5, "lifetime_ps": 19, "percent_of_heat": 3.5}, {"branch": 1, "at": "q = (1/7, 0, 0)", "equivalent_wavevectors": 4, "frequency_cm-1": 19, "speed_km_per_s": 3.6, "lifetime_ps": 38, "percent_of_heat": 3.0}, {"branch": 2, "at": "q = (1/7, 0, 0)", "equivalent_wavevectors": 4, "frequency_cm-1": 24, "speed_km_per_s": 3.0, "lifetime_ps": 55, "percent_of_heat": 3.0}, {"branch": 1, "at": "q = (1/7, 0, 1/5)", "equivalent_wavevectors": 8, "frequency_cm-1": 28, "speed_km_per_s": 3.1, "lifetime_ps": 29, "percent_of_heat": 2.8}, {"branch": 3, "at": "q = (1/7, 1/7, 1/5)", "equivalent_wavevectors": 8, "frequency_cm-1": 77, "speed_km_per_s": 5.9, "lifetime_ps": 8.7, "percent_of_heat": 2.7}, {"branch": 1, "at": "q = (1/7, 1/7, 1/5)", "equivalent_wavevectors": 8, "frequency_cm-1": 36, "speed_km_per_s": 3.4, "lifetime_ps": 26, "percent_of_heat": 2.6}, {"branch": 1, "at": "q = (1/7, 1/7, 0)", "equivalent_wavevectors": 4, "frequency_cm-1": 31, "speed_km_per_s": 3.9, "lifetime_ps": 30, "percent_of_heat": 2.3}], "heat_capacity_weighted_anharmonic_linewidth_percent_of_frequency": 2.7, "cubic_forces_at_classical_thermal_displacements_percent_of_harmonic": 22, "four_phonon_percent_of_heat_carrying_phonons_scattering": 8, "tunnelling_percent_of_conductivity": 7}, "ground_state": {"method": "r²SCAN", "program": "dft", "energy_above_hull_meV_per_atom": 0, "magnetic_order": "none"}, "notes_on_the_results": {"notes": ["The conductivity would be 8% higher without four-phonon scattering, and unchanged in the relaxation-time approximation.", "Our own correction for the longest sound waves, which phono3py's mesh samples poorly, gives 13% of the conductivity.", "Tunnelling isn't calculated again for the mean values without four-phonon scattering, with one isotope of each element and in grains, but is held at 0.46 W/(m K).", "By the fitted force constants, the lowest optical mode at Γ is 143 cm⁻¹, with 49% of its kinetic energy on Cu, 39% on Sr and 12% on O; and the lowest mode of the waves that double the cell, at q = (1/2, 0, 1/2), is 78 cm⁻¹, moving the atoms mostly perpendicular to c, with 56% of its kinetic energy on Sr, 22% on O and 22% on Cu.", "A separate calculation of its harmonic spectrum, by frozen waves, found no imaginary mode at its own wavevectors."]}, "run_times": {"this_property": ["Drawing of randomly displaced supercells: 2 s on 4 vCPUs (Intel Xeon).", "r²SCAN single point, 92 runs: from 9 s (56 atoms, 2×2×2 k-mesh) to 32 s (70 atoms, 16 k-points) on 16 vCPUs (AMD EPYC), summing to 26 min.", "r²SCAN single point, 12 runs (42 atoms, 12 k-points): 16 to 32 s each on 4 vCPUs (AMD EPYC), summing to 5.8 min.", "r²SCAN DFPT permittivity and Born charges with their ground state (14 atoms, 128 k-points, further k-points of its own for the field's response): 12 s on 16 vCPUs (AMD EPYC).", "phono3py and FourPhonon, phonon Boltzmann transport with three-phonon scattering and randomly sampled four-phonon processes, after a fit of force constants to given forces (14 atoms, 490 three-phonon q-points): 4.8 min on 16 vCPUs (Intel Xeon).", "Together these used 8.5 vCPU-hours."]}}